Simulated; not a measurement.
{"formula": "Ba2ZnHfS5", "space_group": "Cmc2_1", "property": "electronic permittivity and Born charges", "method": {"name": "HSE06 perturbation theory, with the ions held, on the structure from r²SCAN+rVV10", "program": "dft", "known_error": "In our tests of HSE06 on 19 crystals without moments, the electronic permittivity was typically 2% from the measured one, and at worst 35% too low."}, "notes": ["The indices and the reflectance, at normal incidence, hold well below the gap and above the vibrations, and the polarisability is by Clausius and Mossotti's relation. A single permittivity is a mean over directions, and the single index and the reflectance follow from the mean electronic permittivity. The principal indices are listed lowest first, and the birefringence is their spread.", "Tensors have x along a and y in the plane of a and b, and a Born tensor is that of the atom at its site's listed position, with a row for each direction of the field. An element's sites are numbered in the structure's order.", "The structure's stability wasn't tested in HSE06.", "The values leave out spin–orbit coupling.", "The remaining notes are on the crystal's structure and ground state.", "The gap in r²SCAN+rVV10 is typically 20 to 30% too narrow, by our tests."], "caution": "Some of these results are doubtful; see the notes after them.", "structure": {"cell": {"a": 3.94, "b": 17.849, "c": 12.592}, "sites": [["Ba", "4a", 0, 0.1128, 0], ["Ba", "4a", 0, 0.1273, 0.3781], ["Zn", "4a", 0, 0.443, 0.2429], ["Hf", "4a", 0, 0.2086, 0.6736], ["S", "4a", 0, 0.0627, 0.6437], ["S", "4a", 0, 0.2881, 0.0408], ["S", "4a", 0, 0.3063, 0.3105], ["S", "4a", 0, 0.3457, 0.6857], ["S", "4a", 0, 0.499, 0.4028]], "relaxed_in": "r²SCAN+rVV10", "starting_structure": "a calculated one from the Alexandria database"}, "values": {"electronic_permittivity": 5.43, "refractive_index": 2.33, "principal_refractive_indices": [2.234, 2.325, 2.429], "birefringence": 0.194, "reflectance_below_the_gap": 0.16, "electronic_polarisability_Å3_per_formula_unit": 31.5, "electronic_permittivity_tensor": [[5.9, 0, 0], [0, 5.41, 0], [0, 0, 4.99]], "born_charges_e": [{"site": "Ba1", "mean": 2.78, "tensor": [[2.47, 0, 0], [0, 2.91, 0.61], [0, 0.52, 2.95]]}, {"site": "Ba2", "mean": 2.76, "tensor": [[2.52, 0, 0], [0, 2.87, -0.45], [0, -0.06, 2.89]]}, {"site": "Zn", "mean": 1.79, "tensor": [[2.11, 0, 0], [0, 1.64, 0.52], [0, 0.4, 1.64]]}, {"site": "Hf", "mean": 4.8, "tensor": [[6.74, 0, 0], [0, 4.69, 0.06], [0, -0.18, 2.96]]}, {"site": "S1", "mean": -2.19, "tensor": [[-2.31, 0, 0], [0, -2.72, -0.12], [0, 0.07, -1.54]]}, {"site": "S2", "mean": -2.62, "tensor": [[-3.94, 0, 0], [0, -1.37, 0.06], [0, -0.02, -2.54]]}, {"site": "S3", "mean": -2.55, "tensor": [[-3.52, 0, 0], [0, -1.84, -0.04], [0, -0.1, -2.3]]}, {"site": "S4", "mean": -2.45, "tensor": [[-1.9, 0, 0], [0, -3.28, -0.07], [0, -0.04, -2.15]]}, {"site": "S5", "mean": -2.32, "tensor": [[-2.16, 0, 0], [0, -2.88, -0.11], [0, -0.03, -1.92]]}]}, "ground_state": {"method": "r²SCAN+rVV10", "program": "dft", "energy_above_hull_meV_per_atom": 33, "magnetic_order": "none"}, "notes_on_the_results": {"notes": ["Where the gap without exact exchange is narrow or closed, as it is here, HSE06's electronic permittivity can be far off."]}, "run_times": {"this_property": ["HSE06 single point (18 atoms, 20 k-points): 41 s on 16 vCPUs (Intel Xeon).", "HSE06 DFPT permittivity and Born charges with their ground state (18 atoms, 20 k-points, further k-points of its own for the field's response): 1.9 min on 32 vCPUs (AMD EPYC).", "Together these used 72 vCPU-minutes."]}}